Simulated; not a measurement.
{"formula": "ZnS", "space_group": "P3m1", "property": "point defect", "of": {"defect": "Pm on Zn's site", "site": ["Zn", "1b", "1/3", "2/3", 0.3755]}, "method": {"name": "HSE06 supercell at one k-point, with the atoms held where r²SCAN left them after a search in PBEsol, and corrected for its size, with the 4f electrons of Pm held in the core, as many as Pm³⁺ has", "program": "VASP 6.6.1, with our DFT code for the band gap and the permittivities, and pydefect 0.10.1 for the correction", "known_error": "This sort of defect wasn't checked systematically, but donors' levels deeper than 0.1 eV were 0.3 eV from measured ones on average, and anion vacancies' 0.5 eV; any level at which the 4f shell of Pm gains or loses an electron is missing, and so is any charge that needs one."}, "notes": ["Only the nearest neighbours are listed, so longer bonds may be left out.", "The remaining notes are on the crystal's structure and ground state.", "The gap in r²SCAN is typically 20 to 30% too narrow, by our tests."], "caution": "Some of these results are doubtful; see the notes after them.", "structure": {"cell": {"a": 3.81, "c": 24.91}, "sites": [["Zn", "1a", 0, 0, 0], ["Zn", "1a", 0, 0, 0.2504], ["Zn", "1a", 0, 0, 0.6253], ["Zn", "1b", "1/3", "2/3", 0.1251], ["Zn", "1b", "1/3", "2/3", 0.3755], ["Zn", "1b", "1/3", "2/3", 0.7502], ["Zn", "1c", "2/3", "1/3", 0.5004], ["Zn", "1c", "2/3", "1/3", 0.8751], ["S", "1a", 0, 0, 0.0937], ["S", "1a", 0, 0, 0.3442], ["S", "1a", 0, 0, 0.719], ["S", "1b", "1/3", "2/3", 0.2189], ["S", "1b", "1/3", "2/3", 0.4691], ["S", "1b", "1/3", "2/3", 0.8439], ["S", "1c", "2/3", "1/3", 0.594], ["S", "1c", "2/3", "1/3", 0.9688]], "relaxed_in": "r²SCAN", "starting_structure": "a calculated one from the Materials Project"}, "values": {"host_band_gap_eV": 3.38, "stable_charges": [1, 0], "further_charges_may_be_stable": true, "transition_levels": [{"charges": "+1/0", "above_valence_band_eV": 3.35, "below_conduction_band_eV": 0.04, "kind": "shallow donor"}]}, "ground_state": {"method": "r²SCAN", "program": "our DFT code", "energy_above_hull_meV_per_atom": 0, "magnetic_order": "none"}, "notes_on_the_results": {"notes": ["Charges from +1 to −1 were calculated, in a supercell of 112 atoms whose images lie 10.1 Å apart. There, at one mean-value k-point, away from Γ, VASP relaxed 14 defect structures with PBEsol, and then, with r²SCAN, the best at each charge that the defect held. A relaxation stops, often at its first step in the second functional, once it is predicted to gain under 4 meV more in the first or 8 meV in the second, and that gain is counted. One that runs out of steps may have up to 50 meV left. The size correction (after Kumagai and Oba) uses a static permittivity of 8.5 to 8.6 by axis. Of three sites it is on the one that is lowest at a charge of +1, by 0.08 and 0.12 eV in PBEsol. Its other charges were started only there, and on another site its levels may differ. Of the eight sites that Zn has, only three were calculated.", "VASP then ran HSE06 on four of the defect's structures and on the perfect cell, with the atoms held. Those are the states that were stable in r²SCAN or might become so, and the hybrid hasn't tested any other charge. The valence-band top is the perfect cell's highest level, moved by r²SCAN's step from its k-point to the true top, and the gap of 3.4 eV is HSE06's by our DFT code.", "As the Fermi level rises through the gap, the defect's charge goes from +1 to 0. (+1/0) is shallow: no deeper state of its electron was found, and a hydrogen-like model with a calculated band mass of 0.2 free-electron masses binds it by roughly 0.039 eV. No negative state was found to be stable in the gap (but no starting structure put a second electron into the first one's distortion).", "Counting from the valence-band top, the study from r²SCAN's energies, in the same gap, has (+1/0) at 3.28 eV. That study's energy at a charge of 0 isn't plain r²SCAN's, whose self-interaction tends to spread a carrier. The trapped electron's energy is taken from its orbital, as calculated in the same structure without that carrier.", "At a charge of +1, it has 4 S at 2.64 to 2.70 Å, where Zn had 4 S at 2.33 Å.", "The 4f electrons of Pm are held in the core, so any band edge, level or trapping that they would bring is left out. At a charge of −1 the extra electrons spread widely from each of the search's usual starting structures that settled in PBEsol, whose conduction band lies too low. So four distorted starting structures were relaxed again at a k-point where that band lies 0.62 eV higher. The lowest structure that kept those electrons localised was relaxed in r²SCAN at the usual k-point, and kept them there too.", "A shallow level's depth isn't the hybrid's own, since the model takes its mass and permittivity from the study in r²SCAN. HSE06 often makes so wide a gap too narrow, by a few tenths of an eV or, in the widest, by over 2 eV, so levels may lie further from one edge or both than is given, and one just inside the true gap may be missed.", "Another form of this crystal is 1 meV per atom lower, so this one may be unstable to a distortion that this supercell can't hold."]}, "run_times": {"this_property": ["Our DFT code, r²SCAN single point (16 atoms, 36 k-points): 10 s on 4 vCPUs (AMD EPYC).", "Our DFT code, HSE06 single point (16 atoms, 36 k-points): 42 s on 16 vCPUs (AMD EPYC).", "Our DFT code, r²SCAN single point with band energies (16 atoms, 144 k-points, bands at 4 k-points): 22 s on 4 vCPUs (AMD EPYC).", "Our DFT code, r²SCAN DFPT Γ-point phonons, permittivity and Born charges with their ground state (16 atoms, 98 k-points, further k-points of its own for the field's response): 89 s on 16 vCPUs (AMD EPYC).", "pydefect, finite-size charge corrections, 22 runs: 2 to 8 s each on 4 vCPUs, summing to 70 s.", "Its runs, timed or not, include those on the perfect crystal, and the semilocal search for the defect's structures."]}}